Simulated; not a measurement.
{"formula": "Co2MnSb", "space_group": "Fm-3m", "property": "Bader charges", "method": {"name": "r²SCAN, with Bader's analysis of the density", "program": "our DFT code", "known_error": "In our tests on over 100 crystals, our DFT code's and VASP's mean charges of an element differed by 0.01 e in the median, and by about 0.3 e at most, in perchlorates, where our DFT code's match a calculation with all the electrons."}, "notes": ["A Bader charge is not an oxidation state: in a salt it's usually smaller, and in an alloy it also counts how the atoms share the space.", "Our own script averages the atoms' charges, and gives any maximum of the density on a bond between two like atoms of a non-metal or metalloid to those atoms.", "Electrons between the atoms, as in an electride, count as an atom's unless the density has a maximum there.", "The values leave out spin–orbit coupling.", "The remaining notes are on the crystal's structure and ground state.", "r²SCAN can give a metal moments that are too large, or that the real one lacks, and can choose the wrong order."], "structure": {"cell": {"a": 5.973}, "sites": [["Co", "8c", 0.25, 0.25, 0.25], ["Mn", "4a", 0, 0, 0], ["Sb", "4b", 0.5, 0.5, 0.5]], "relaxed_in": "r²SCAN", "starting_structure": "a calculated one from the Materials Project"}, "values": {"mean_charges_e": {"Co": -0.28, "Mn": 0.62, "Sb": -0.06}, "mean_basin_volumes_Å3": {"Co": 12.3, "Mn": 10.8, "Sb": 17.8}}, "ground_state": {"method": "r²SCAN", "program": "our DFT code", "energy_above_hull_meV_per_atom": 0, "magnetic_order": "ferromagnetic"}, "run_times": {"this_property": ["Our DFT code, r²SCAN single point with Bader charges (4 atoms, 16×16×16 k-mesh, spin-polarised): 26 s on 4 vCPUs (AMD EPYC)."]}}